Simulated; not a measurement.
{"formula": "KNbI6", "space_group": "F-43m", "property": "electric field gradients and quadrupole couplings", "method": {"name": "r²SCAN+rVV10", "program": "dft", "known_error": "In our tests on 74 crystals, 83 quadrupole couplings of various elements lay typically 10% from the measured ones, and within 25% four times in five, though small ones can be far off."}, "notes": ["The gradients are for atoms at rest. Vzz is the tensor's principal value of largest size. A coupling is the size of eQVzz/h, for the isotope's tabulated quadrupole moment Q (Stone, IAEA, INDC(NDS)-0833, 2021).", "Spin–orbit coupling is left out, which can move the gradients at and beside I. In our tests it moved some heavy elements' by next to nothing, and Bi's in Bi₂Se₃ by over half.", "The remaining notes are on the crystal's structure and ground state.", "With spin–orbit coupling a gap in r²SCAN+rVV10 is usually too narrow, so it needn't be nearer the real one than the gap without."], "caution": "The crystal's structure or ground state is in some doubt; see the notes after the results.", "values": {"sites": {"K": {"Vzz_1e21_V_per_m2": 0.0}, "Nb": {"Vzz_1e21_V_per_m2": 0.0}, "I": {"Vzz_1e21_V_per_m2": 28.9, "asymmetry": 0.28, "Vzz_axis": "along ⟨100⟩ (towards a neighbouring Nb)", "isotope": "127I", "quadrupole_coupling_size_MHz": 481, "highest_NQR_line_MHz": 142}}}, "structure": {"cell": {"a": 11.245}, "sites": [["K", "4a", 0, 0, 0], ["Nb", "4c", 0.25, 0.25, 0.25], ["I", "24g", 0.0044, 0.25, 0.25]], "relaxed_in": "r²SCAN+rVV10", "starting_structure": "a calculated one, made by putting other elements into a structure from the Materials Project or the Crystallography Open Database and relaxing it with the learned potential PET-OMat"}, "ground_state": {"method": "r²SCAN+rVV10", "program": "dft", "energy_above_hull_meV_per_atom": 71, "magnetic_order": "none"}, "notes_on_the_results": {"notes": ["By Löwdin's projections, I's p orbital along the axis of Vzz holds 1.62 electrons, and the two across it 1.82 each on average. These counts move charge from anions to cations, so they compare only between sites with like neighbours, and to about 0.03 electron. In our tests an imbalance of under 0.2 electron followed the gradient poorly.", "The remaining notes are on the crystal's structure and ground state.", "The crystal's relaxation began in space group R3m with 8 atoms in the primitive cell, and ended within 0.03 Å of the higher symmetry of space group F-43m.", "At its size, the gap in r²SCAN+rVV10 is typically 20 to 40% too narrow, by our tests, and can be under half the real one."]}, "run_times": {"this_property": ["r²SCAN+rVV10 single point with electric field gradients (8 atoms, 5×5×5 k-mesh): 39 s on 4 vCPUs (Intel Xeon).", "r²SCAN+rVV10 single point (8 atoms, 5×5×5 k-mesh): 49 s on 4 vCPUs (Intel Xeon).", "Together these used 5.9 vCPU-minutes."]}}